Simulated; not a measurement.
{"step": "CHCC* → CH* + C2*", "face": "CoSi(100)", "about": "Part of a network of reactions for the thermal atomic layer deposition of CoSi on itself. The slab was cut from the crystal at rev-vdW-DF2's lattice (a = 4.419 Å), and is 7.5 Å thick, with its lowest 50% of atoms held and Co and Si outermost. In rev-vdW-DF2 it had the lowest surface energy, by only 1 to 3%, of 29 endings of 6 low-index faces that aren't polar, each in its smallest cell, at chemical potentials midway between those of the film's equilibria with its two neighbouring solids. In rev-vdW-DF2's tests of this slab with Cl, CO and an adatom, a finer k-mesh than the energies' moved an energy of adsorption by up to 0.008 eV (0.5%), a wider cell (where the site was the same) by 0.005 eV (0.3%), and more held layers by 0.01 eV (0.7%), where the percentages are of those energies' mean size. The clean slab has no moment in rev-vdW-DF2, but r²SCAN+rVV10 has a magnetic state that is 20 meV an atom lower, which isn't used.", "method": "Plane-wave PAW DFT in our DFT code. rev-vdW-DF2 made the structures and vibrations, from starts that learned potentials proposed, and r²SCAN+rVV10, optB88-vdW and RPBE are single points on those structures. optB88-vdW is close kin to rev-vdW-DF2, so their agreement shows little, and RPBE has no dispersion, so it binds large fragments too weakly. A star marks what is adsorbed. Each fragment is alone in its cell on a clean face, where a film that grows is crowded and rough. Energies are electronic, with no zero-point energy unless they say so. The slab is Co48Si48, with its lowest 48 atoms held, in a cell of 1.17 nm² by 22.5 Å, with a dipole correction. Its k-mesh is 2×2 shifted for structures and 3×3 for energies, which are extrapolated from a Gaussian smearing of 0.2 eV. Each energy had a search for lower electronic states. rev-vdW-DF2's also tested for a magnet, and the other methods have spin only where it found one. Wavenumbers are with the slab held still, so by the reduced mass the stretch of a bond to one of its atoms is too low, by up to about half where that atom is much the lighter. Reactants and products are each at their lowest found, and apart, from runs that aren't among those timed here. Atoms count as bonded within 1.22 times the sum of their covalent radii plus 0.1 Å, and hollows of different stacking aren't told apart.", "search": "The learned potential PET-MAD began 18 scans and 40 guesses with the bonds half made, and refined the lowest, which it also tried at 24 other places. Another learned potential climbed from 32 copies of the lowest tops. DFT tried 1 of the lowest paths, and a lower one may exist. Moves between sites and conformers are taken to be faster than the step. One calculator jumped between all these structures, which is the likely cause of any warning on its trajectory's energy.", "known_errors": ["Against 15 barriers of small molecules on Ru, Rh, Ir and NiAl, derived from measurements (three are those of functionals that match molecular beams, one of them RPBE), the mean absolute error was 0.41 eV (46% of the mean size) in rev-vdW-DF2, 0.50 (55%) in r²SCAN+rVV10, 0.35 (39%) in optB88-vdW and 0.16 (18%) in RPBE. On average rev-vdW-DF2 put the 7 from the gas 0.56 eV (77%) too low, the 5 splittings on the surface 0.29 eV (31%) too low and the 3 recombinations 0.28 eV (22%) too high. In rev-vdW-DF2, 29 differences between them of over 0.2 eV (0.87 on average) were 58% off, and 86% had the right sign. So rev-vdW-DF2 missed our pass mark (0.2 eV and 25%, with differences under 50% off and 85% right in sign). RPBE met it. Trends between faces are barely tested. No measured case had a halogen, a precursor or a large ligand, or was on Mo or a silicide.", "A random 162 steps were searched again on PET-MAD alone, about three times as hard and from another seed. In rev-vdW-DF2 its top was over 0.1 eV lower (about 14% of a typical barrier) in 24, and that much higher in 11. Only 10 of the lower ones were converged saddles that lead to the products, and those were at most 0.5 eV lower.", "As a test of the program alone, VASP made r²SCAN+rVV10 single points on the same structures for 1099 steps of smaller fragments without spin. Its barriers differed from our DFT code's by a mean 0.004 eV (0.6% of their mean size), and by at most 0.03."], "outcome": "The top is a saddle that was converged on DFT's forces, with a negative curvature along its mode. DFT relaxations from its two sides gave the structures before and after it. Those could stop at 0.05 eV/Å, so either may be a shelf and no true minimum.", "top_above_the_reactants_eV": {"rev-vdW-DF2": 1.62, "r²SCAN+rVV10": 1.6, "optB88-vdW": 1.65, "RPBE": 1.75, "range": "0.15 eV, 9% of their mean size (0.05 eV without RPBE)"}, "reaction_energy_eV": {"rev-vdW-DF2": 0.52, "r²SCAN+rVV10": 0.3, "optB88-vdW": 0.51, "RPBE": 0.55, "range": "0.25 eV, 53% of their mean size (0.22 eV without RPBE)", "signs": "agree"}, "rates": {"about": "By transition-state theory, at kT/h over the highest in free energy of the top and the two sides, with no tunnelling, diffusion or count of equivalent paths. Where two fragments meet, a constant is per site, and is to be multiplied by both coverages. The adsorbate's atoms vibrate harmonically on a rigid slab, with imaginary modes and those under 50 cm⁻¹ raised to that, which understates the entropy of what is loosely bound.", "°C": [200, 300, 400], "forward": {"rev-vdW-DF2_zero_point_change_to_the_top_eV": -0.08, "rev-vdW-DF2_prefactor_over_the_top_at_300_°C_per_s": "9.2e+12", "log10_rate_constant_per_s": {"rev-vdW-DF2": [-3.5, -0.6, 1.5], "r²SCAN+rVV10": [-3.2, -0.4, 1.7], "optB88-vdW": [-3.8, -0.8, 1.3], "RPBE": [-4.8, -1.7, 0.6], "range": [1.6, 1.3, 1.1], "range_without_RPBE": [0.6, 0.4, 0.4]}}, "backward": {"rev-vdW-DF2_zero_point_change_to_the_top_eV": -0.06, "rev-vdW-DF2_prefactor_over_the_top_at_300_°C_per_s": "8.1e+12", "log10_rate_constant_per_s": {"rev-vdW-DF2": [1.7, 3.7, 5.1], "r²SCAN+rVV10": [-0.4, 2.0, 3.6], "optB88-vdW": [1.3, 3.4, 4.8], "RPBE": [0.7, 2.8, 4.4], "range": [2.1, 1.7, 1.5], "range_without_RPBE": [2.1, 1.7, 1.5]}}}, "in_rev-vdW-DF2": {"apart": {"CHCC*": "C to 2 Co and 2 Si; C to 2 Co and 1 Si; C to 1 Co and 1 Si", "CH*": "C to 2 Co and 2 Si", "C2*": "C to 2 Co and 1 Si (×2)"}, "along_the_path": {"before": {"eV_against_the_top_on_the_structures_mesh": -0.98, "parting_C2–C3_Å": 1.46, "bonded": "C to 2 Co and 2 Si; C to 2 Co; C to 2 Co and 1 Si"}, "top": {"eV_against_the_top_on_the_structures_mesh": 0.0, "parting_C2–C3_Å": 2.05, "bonded": "C to 2 Co and 2 Si; C to 2 Co and 1 Si (×2)"}, "after": {"eV_against_the_top_on_the_structures_mesh": -0.43, "parting_C2–C3_Å": 2.77, "bonded": "C to 2 Co and 2 Si; C to 2 Co and 1 Si (×2)"}}, "at_the_top": {"bonds_to_the_slab_Å": {"C1–Si(s)": [1.84, 2.02], "C1–Co(s)": [2.11, 2.22], "C2–Co(s)": [1.89, 2.04], "C2–Si(s)": [2.21], "C3–Si(s)": [1.81], "C3–Co(s)": [1.95, 2.05]}, "own_bonds_Å": {"C1–C2": 1.39, "C3–H4": 1.1}, "bader_charge_e": -2.71, "bader_charges_e": {"C1": -1.33, "C2": -0.38, "C3": -1.09, "H4": 0.09}, "work_function_eV": {"clean": 4.79, "with_it": 4.78}, "d_band_centre_of_the_bonded_atoms_when_clean_eV": -1.12, "largest_move_of_a_slab_atom_Å": 0.41, "wavenumbers_cm-1": "517i 248 380 420 437 482 560 631 647 802 1201 3010", "structure_Å": "C1 0.00 0.00 0.67; C2 -0.87 -1.07 0.86; C3 -2.83 -0.49 0.94; H4 -2.77 -0.11 1.97; Co(s) -1.71 -0.14 -0.74; Si(s) 0.55 -1.22 -0.83; Si(s) -0.08 1.78 0.20; Co(s) 1.97 0.36 0.00; Co(s) -0.98 -2.71 -0.07; Si(s) -3.23 -2.02 0.06; Co(s) -4.13 0.59 -0.03"}}, "run_times": ["a search for a fragment's poses with the learned potential PET-MAD (100 atoms): 437 s on 16 vCPUs (AMD EPYC).", "a search for a step's saddles with the learned potential PET-MAD (100 atoms): 398 s on 16 vCPUs (AMD EPYC).", "rev-vdW-DF2 search for a saddle and its ends in our DFT code, with the learned potential PET-MAD choosing the steps (100 atoms): 683 s on 16 vCPUs (Intel Xeon).", "rev-vdW-DF2 relaxation of a slab in our DFT code (96 atoms): 26 s on 16 vCPUs (AMD EPYC).", "rev-vdW-DF2 single point on a slab in our DFT code, with a search for lower electronic states, 3 runs (96 to 100 atoms): 20 to 453 s each on 16 vCPUs (AMD EPYC).", "r²SCAN+rVV10 single point on a slab in our DFT code, with a search for lower electronic states, 2 runs (96 to 100 atoms): 140 to 182 s each on 16 vCPUs (AMD EPYC).", "optB88-vdW single point on a slab in our DFT code, with a search for lower electronic states, 2 runs (96 to 100 atoms): 38 to 94 s each on 16 vCPUs (AMD EPYC).", "RPBE single point on a slab in our DFT code, with a search for lower electronic states, 2 runs (96 to 100 atoms): 33 to 59 s each on 16 vCPUs (AMD EPYC, Intel Xeon).", "searches for saddles and their ends with a learned potential, and not DFT (100 atoms): 18 s on one shared H100.", "rev-vdW-DF2 force constants of an adsorbate by finite differences in our DFT code (100 atoms): 320 s on 16 vCPUs (AMD EPYC)."]}